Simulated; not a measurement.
{"formula": "Al10Si2O19", "space_group": "Pm", "property": "Seebeck coefficient against doping and temperature", "of": {"carriers": "holes"}, "method": {"name": "Boltzmann equation at a constant relaxation time, on HSE06's bands with spin–orbit coupling, as our own script fitted them to its levels and r²SCAN's", "program": "The DFT code and BoltzTraP2 26.3.1", "known_error": "In our only tests with gaps over 1 eV in r²SCAN, on three oxides and TiCoSb, whose gaps reach 2.2 eV, it fell short of all 14 measured coefficients, typically by a third. Our checks add no k-points between the lines that a note describes, so a value can occasionally be off by several times what they show, above all where many bands cross near an edge, as in a supercell."}, "notes": ["Each mass is that of one parabolic band with as many holes and the same conductivity or Seebeck coefficient.", "While one sign of carrier conducts, the coefficient depends on how the relaxation time changes with energy, and not on its length. The second set of values has scattering in proportion to the density of states, which in doped crystals missed measurements by more, nearly always falling short, and sometimes had the wrong sign.", "Doping only moves the Fermi level in the static crystal's bands, which is crude at 10²¹ per cm³. Phonon drag and polarons are left out, and whether the crystal can be so doped or so heated isn't calculated.", "The remaining notes are on the crystal's structure and ground state.", "The gap in r²SCAN is typically 20 to 30% too narrow, by our tests."], "caution": "Some of these results are doubtful; see the notes after them.", "values": {"net_doping_per_cm3": [1e+18, 1e+19, 1e+20, 1e+21], "seebeck_coefficient_microvolt_per_K": {"300 K": [774, 576, 376, 169], "600 K": [796, 597, 398, 190], "900 K": [806, 607, 408, 201]}, "seebeck_coefficient_with_scattering_by_density_of_states_microvolt_per_K": {"300 K": [837, 639, 439, 224], "600 K": [839, 641, 441, 228], "900 K": [831, 633, 433, 220]}, "seebeck_coefficient_by_axis_microvolt_per_K": {"best conducting": {"300 K": [775, 576, 377, 169], "600 K": [796, 597, 398, 190], "900 K": [806, 607, 408, 200]}, "second": {"300 K": [null, null, null, null], "600 K": [null, null, null, null], "900 K": [null, null, null, null]}, "third": {"300 K": [null, null, null, null], "600 K": [null, null, null, null], "900 K": [null, null, null, null]}}, "conductivity_over_relaxation_time_1e18_per_ohm_m_s": {"300 K": [0.001, 0.01, 0.1, 1.1], "600 K": [0.0011, 0.011, 0.12, 1.2], "900 K": [0.0012, 0.012, 0.12, 1.3]}, "conductivity_over_relaxation_time_by_axis_1e18_per_ohm_m_s": {"best conducting": {"300 K": [0.0031, 0.031, 0.31, 3.1], "600 K": [0.0034, 0.034, 0.34, 3.6], "900 K": [0.0037, 0.037, 0.37, 3.8]}, "second": {"300 K": [null, null, null, null], "600 K": [null, null, null, null], "900 K": [null, null, null, null]}, "third": {"300 K": [null, null, null, null], "600 K": [null, null, null, null], "900 K": [null, null, null, null]}}, "fermi_level_below_the_valence_band_top_eV": {"300 K": [-0.19, -0.13, -0.07, 0.0], "600 K": [-0.4, -0.28, -0.16, -0.02], "900 K": [-0.61, -0.43, -0.25, -0.05]}, "conductivity_mass_in_electron_masses": {"300 K": [27, 27, 27, 27], "600 K": [25, 25, 24, 23], "900 K": [23, 23, 23, 22]}, "seebeck_mass_in_electron_masses": {"300 K": [8.8, 8.8, 8.7, 7.3], "600 K": [5.2, 5.2, 5.1, 4.4], "900 K": [3.7, 3.7, 3.7, 3.2]}, "highest_power_factor_over_relaxation_time_1e10_W_per_m_K2_s": {"300 K": 3.0, "600 K": 4.3, "900 K": 5.1}, "doping_at_that_power_factor_per_cm3": {"300 K": 8e+20, "600 K": 1e+21, "900 K": 1e+21}, "seebeck_coefficient_at_that_power_factor_microvolt_per_K": {"300 K": 187, "600 K": 190, "900 K": 201}, "gap_of_these_bands_eV": 5.78}, "structure": {"cell": {"a": 7.446, "b": 2.896, "c": 16.071, "beta": 90.77}, "sites": [["Al", "1a", 0, 0, 0], ["Al", "1a", 0.0021, 0, 0.4744], ["Al", "1a", 0.0975, 0, 0.2963], ["Al", "1a", 0.1961, 0, 0.7312], ["Al", "1a", 0.5888, 0, 0.0204], ["Al", "1a", 0.6997, 0, 0.3159], ["Al", "1b", 0.3169, 0.5, 0.8974], ["Al", "1b", 0.3697, 0.5, 0.4115], ["Al", "1b", 0.8456, 0.5, 0.1585], ["Al", "1b", 0.8623, 0.5, 0.6374], ["Si", "1a", 0.4932, 0, 0.5828], ["Si", "1a", 0.693, 0, 0.8464], ["O", "1a", 0.1811, 0, 0.9324], ["O", "1a", 0.2323, 0, 0.4566], ["O", "1a", 0.347, 0, 0.6514], ["O", "1a", 0.4783, 0, 0.858], ["O", "1a", 0.5186, 0, 0.3842], ["O", "1a", 0.6947, 0, 0.6243], ["O", "1a", 0.7127, 0, 0.1102], ["O", "1a", 0.78, 0, 0.9413], ["O", "1a", 0.9135, 0, 0.3719], ["O", "1a", 0.986, 0, 0.6801], ["O", "1a", 0.9796, 0, 0.2033], ["O", "1b", 0.213, 0.5, 0.7909], ["O", "1b", 0.2241, 0.5, 0.3146], ["O", "1b", 0.469, 0.5, 0.9965], ["O", "1b", 0.4888, 0.5, 0.5296], ["O", "1b", 0.6991, 0.5, 0.2562], ["O", "1b", 0.7496, 0.5, 0.8023], ["O", "1b", 0.9376, 0.5, 0.5295], ["O", "1b", 0.9916, 0.5, 0.0575]], "relaxed_in": "r²SCAN", "starting_structure": "a calculated one from the Materials Project"}, "ground_state": {"method": "r²SCAN", "program": "dft", "energy_above_hull_meV_per_atom": 75, "magnetic_order": "none"}, "notes_on_the_results": {"notes": ["The holes are so heavy that they may hop rather than move in bands, which the calculation assumes.", "The bands are r²SCAN's, corrected by a fit to HSE06's own levels at 38 k-points. Near the edges the fit misses a point that is left out of it by about 1 meV, on average.", "The bands have a gap of 5.78 eV, against a gap of 4.68 eV in r²SCAN with spin–orbit coupling.", "The sums count the calculated bands' states within 1.2 eV of the band edges, with BoltzTraP2's limit on the Fermi function's argument (fd._FD_XMAX) set to 60. For the second set, our script finds the mean squared velocity at each energy in bins of 0.005 meV, on up to eight randomly shifted k-meshes.", "BoltzTraP2 interpolated the bands from 624 k-points that symmetry leaves distinct, and misses further points near the edges by about 1 meV. The crystal's lattice planes lie up to 16.1 Å apart, so each k-point near a band edge was put on a line of 16 across the zone, at right angles to those planes. As a check, the sums were repeated with lines of half as many, and with a Fourier series that is smoother from one line to the next, each time with other random shifts. That changes the given tables of Seebeck coefficients and conductivities by 4% or less, with a coefficient's size taken as at least 86 μV/K and at most 500. The values along an axis are null wherever it conducts under 2% as well as the best, since the fit's errors of a few meV can exceed the bands' own dispersion along it.", "The values without an axis are for grains of all orientations side by side. In so low a symmetry the axes are the conductivity's principal ones, which are found anew at each doping and temperature. It can conduct under 5% as well along the second and along the third as it does at best, so the coefficient there is of little use.", "The highest power factor is sought among the dopings of 10¹⁷ to 10²¹ per cm³ that give the coefficient the carriers' own sign, and leave the Fermi level within 0.5 eV of the gap. At 600 and 900 K it is still rising at one of those limits.", "The remaining notes are on the crystal's structure and ground state.", "Learned potentials relaxed some other structures of this formula and put them higher, and DFT didn't calculate them, so one may still be lower."]}, "run_times": {"this_property": ["r²SCAN+SOC single point with band energies, 5 runs (31 atoms, 30 k-points): from 19 s (bands at 4 k-points) to 82 s (bands at 85 k-points) on 16 vCPUs (AMD EPYC), summing to 4.2 min.", "Gaussian-process model of a hybrid's correction to the bands, 3 runs: 2 s each on 4 vCPUs (AMD EPYC), summing to 6 s.", "HSE06+SOC single point with band energies, 3 runs (31 atoms, 18 k-points, light settings): from 1.8 min (bands at 9 k-points) to 2.2 min (bands at 12 k-points) on 32 vCPUs (AMD EPYC), summing to 6.0 min.", "r²SCAN+SOC single point with band energies, 5 runs (31 atoms, 30 k-points): from 2.0 min to 3.6 min (both of those: bands at 93 k-points) on 16 vCPUs (Intel Xeon), summing to 15 min.", "BoltzTraP2, band interpolation and Boltzmann transport, 3 runs (31 atoms, 24 bands): from 24 s (320 irreducible k-points) to 66 s (624 irreducible k-points) on 4 vCPUs (AMD EPYC), summing to 2.2 min.", "Together these used 8.5 vCPU-hours."]}}